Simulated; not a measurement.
{"formula": "KIn(BF4)2", "space_group": "P-3", "property": "Bader charges", "method": {"name": "r²SCAN, with Bader's analysis of the density", "program": "our DFT code", "known_error": "In our tests on over 100 crystals, our DFT code's and VASP's mean charges of an element differed by 0.01 e in the median, and by about 0.3 e at most, in perchlorates, where our DFT code's match a calculation with all the electrons."}, "notes": ["A Bader charge is not an oxidation state: in a salt it's usually smaller, and in an alloy it also counts how the atoms share the space.", "Our own script averages the atoms' charges, and gives any maximum of the density on a bond between two like atoms of a non-metal or metalloid to those atoms.", "The remaining notes are on the crystal's structure and ground state.", "The gap of a halide in r²SCAN is typically 25 to 35% too narrow, by our tests."], "structure": {"cell": {"a": 5.272, "c": 8.513}, "sites": [["K", "1a", 0, 0, 0], ["In", "1b", 0, 0, 0.5], ["B", "2d", "1/3", "2/3", 0.2753], ["F", "2d", "1/3", "2/3", 0.4398], ["F", "6g", 0.114, 0.3932, 0.2202]], "relaxed_in": "r²SCAN", "starting_structure": "a calculated one from the Alexandria database"}, "values": {"mean_charges_e": {"K": 0.93, "In": 0.98, "B": 2.52, "F": -0.87}, "mean_basin_volumes_Å3": {"K": 19.8, "In": 29.0, "B": 1.0, "F": 16.3}}, "ground_state": {"method": "r²SCAN", "program": "our DFT code", "energy_above_hull_meV_per_atom": 30, "magnetic_order": "none"}, "notes_on_the_results": {"notes": ["The basins leave out 12% of the cell, where the density is under 0.001 electrons per bohr³."]}, "run_times": {"this_property": ["Our DFT code, r²SCAN single point with Bader charges (12 atoms, 192 k-points): 42 s on 4 vCPUs (Intel Xeon)."]}}